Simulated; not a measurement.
{"formula": "Zn3GaAlSe6", "space_group": "R3", "property": "point defect", "of": {"defect": "Zn vacancy"}, "method": {"name": "DD-RSH-CAM supercell at one k-point, with the atoms held where r²SCAN left them after a search in PBEsol, and corrected for its size", "program": "VASP 6.6.1, with our DFT code for the band gap and the permittivities, and pydefect 0.10.1 for the correction"}, "notes": ["Charges from +4 to −2 were calculated, in a supercell of 55 atoms whose images lie 10.2 Å apart. There, at one mean-value k-point, away from Γ, VASP relaxed 37 defect structures with PBEsol, and then, with r²SCAN, the best at each charge that the defect held. A relaxation stops, often at its first step in the second functional, once it is predicted to gain under 4 meV more in the first or 8 meV in the second, and that gain is counted. One that runs out of steps may have up to 50 meV left. The size correction (after Kumagai and Oba) uses a static permittivity of 9.0 to 9.7 by axis.", "The remaining notes are on the crystal's structure and ground state.", "The gap in r²SCAN is typically 20 to 30% too narrow, by our tests."], "caution": "Some of these results are doubtful; see the notes after them.", "values": {"host_band_gap_eV": 3.12, "stable_charges": [3, 2, 0, -1, -2], "transition_levels": [{"charges": "+3/+2", "above_valence_band_eV": 0.09, "below_conduction_band_eV": 3.03}, {"charges": "+2/0", "above_valence_band_eV": 0.39, "below_conduction_band_eV": 2.73}, {"charges": "0/-1", "above_valence_band_eV": 1.25, "below_conduction_band_eV": 1.87}, {"charges": "-1/-2", "above_valence_band_eV": 1.86, "below_conduction_band_eV": 1.26}]}, "structure": {"cell": {"a": 6.867, "c": 19.354}, "sites": [["Zn", "9b", 0.0057, 0.3154, 0], ["Ga", "3a", 0, 0, 0.1647], ["Al", "3a", 0, 0, 0.5006], ["Se", "3a", 0, 0, 0.2907], ["Se", "3a", 0, 0, 0.6261], ["Se", "3a", 0, 0, 0.9478], ["Se", "9b", 0.0005, 0.3363, 0.127]], "relaxed_in": "r²SCAN", "starting_structure": "a calculated one, made by putting other elements into a structure from the Materials Project or the Crystallography Open Database and relaxing it with the learned potential PET-OMat"}, "ground_state": {"method": "r²SCAN", "program": "our DFT code", "energy_above_hull_meV_per_atom": 22, "magnetic_order": "none"}, "notes_on_the_results": {"notes": ["VASP then ran DD-RSH-CAM on seven of the defect's structures and on the perfect cell, with the atoms held. Those are the states that were stable in r²SCAN or might become so, and the hybrid hasn't tested any other charge. The valence-band top is the perfect cell's highest level, moved by r²SCAN's step from its k-point to the true top, and the gap of 3.1 eV is DD-RSH-CAM's by our DFT code. DD-RSH-CAM's share of exact exchange falls from 100% at short range to 16% at long range, which is the inverse of the crystal's electronic permittivity, and is half way between at 0.4 Å.", "As the Fermi level rises through the gap, the defect's charge goes from +3 to +2, then 0, then −1, then −2. (+3/+2) lies 0.09 eV above the valence-band top and 3.03 eV below the conduction-band bottom. (+2/0) lies 0.39 eV above the valence-band top and 2.73 eV below the conduction-band bottom. It takes more than one electron at once (negative U), and there the charge +1 lies 1.19 eV higher. (0/−1) lies 1.25 eV above the valence-band top and 1.87 eV below the conduction-band bottom. (−1/−2) lies 1.86 eV above the valence-band top and 1.26 eV below the conduction-band bottom.", "Counting from the valence-band top, the study from r²SCAN's energies, in HSE06's gap of 2.6 eV, has (+2/0) at 0.01 eV; (0/−1) at 0.74 eV; (−1/−2) at 1.47 eV. That puts (+2/0) 2.57 eV, (0/−1) 1.84 eV and (−1/−2) 1.12 eV below HSE06's conduction-band bottom.", "At a charge of −2, its 4 nearest Se (at first 2.37 to 2.52 Å away) move about 0.1 Å inwards. At a charge of −1, with one unpaired electron and 68% of the atoms' spin on one Se, its 4 nearest Se (at first 2.37 to 2.52 Å away) move by up to 0.5 Å inwards. At a charge of 0, one Se atom nearby moves 1.1 Å towards the site, and then has 1 Se at 2.47 Å and 2 Zn at 2.48 to 2.53 Å, while one other Se atom moves 0.6 Å towards the site. At a charge of +2, one Se atom nearby moves 3.0 Å, into the empty site, and then has 3 Se at 2.42 to 2.64 Å. At a charge of +3, with one unpaired electron and 77% of the atoms' spin on three Se, one Se atom nearby moves 2.5 Å, into the empty site, and then has 3 Se at 2.37 to 2.64 Å.", "At a charge of +4, DD-RSH-CAM leaves a force of 0.8 eV/Å, net of any in the perfect cell, on an atom of a localised state that misses being stable by 0.40 eV, so that state might gain up to some tenths of an eV by relaxing.", "At a charge of 0 or above, the vacancy's holes can bond the anions around it in many ways. So further starting structures brought those anions together, or moved one towards the empty site. The most promising new structures, if any, were also relaxed in r²SCAN, and count where it finds them clearly lower. A still lower one isn't ruled out. That near the valence-band top, and at so high a charge, (+3/+2) may not lie in the gap at all, given the error of the correction for the cell's size.", "At a charge of +2 and +3 it has in effect become Se on Zn's site beside a vacancy of Se. No barrier to that change was calculated, so a plain vacancy may persist, with other levels. Only the nearest neighbours are listed, so longer bonds may be left out."], "on_the_method": {"known_error": "This sort of defect wasn't checked systematically, but donors' levels deeper than 0.1 eV were 0.4 eV from measured ones on average, and anion vacancies' 0.2 eV."}}, "run_times": {"this_property": ["Our DFT code, r²SCAN DFPT permittivity and Born charges with their ground state (11 atoms, 4×4×4 k-mesh, further k-points of its own for the field's response): 50 s on 16 vCPUs (AMD EPYC).", "Our DFT code, RPA@r²SCAN dielectric matrix at one q-point with its ground state (11 atoms, 4 k-points, 1,099 empty bands, 150 eV screening cutoff): 46 s on 16 vCPUs (Intel Xeon).", "Our DFT code, DD-RSH-CAM single point (11 atoms, 50 k-points): 63 s on 16 vCPUs (AMD EPYC).", "Our DFT code, DD-RSH-CAM's screened stand-in single point with band energies (11 atoms, 50 k-points, bands at 2 k-points): 2.1 min on 16 vCPUs (AMD EPYC).", "Our DFT code, r²SCAN single point (11 atoms, 50 k-points): 6 s on 4 vCPUs (AMD EPYC).", "Our DFT code, HSE06 single point with band energies (11 atoms, 50 k-points, bands at 2 k-points): 2.1 min on 16 vCPUs (Intel Xeon).", "Our DFT code, r²SCAN single point with band energies (11 atoms, 81 k-points, bands at 4 k-points): 8 s on 4 vCPUs (AMD EPYC).", "Our DFT code, r²SCAN DFPT Γ-point phonons, permittivity and Born charges with their ground state (11 atoms, 4×4×4 k-mesh, further k-points of its own for the field's response): 84 s on 16 vCPUs (AMD EPYC).", "pydefect, finite-size charge corrections, 37 runs: 2 to 4 s each on 4 vCPUs, summing to 79 s.", "Its runs, timed or not, include those on the perfect crystal, and the semilocal search for the defect's structures."]}}